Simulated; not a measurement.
{"film": "amorphous In–Ga–Zn oxide (In:Ga:Zn = 2:2:1)", "defect": "one added H", "method": "Plane-wave PAW DFT in our DFT code, at the one k-point (¼, ¼, ¼) and at the film's own fixed lattice. r²SCAN found the structures, with the middle of a smooth cutoff at 330 eV in the searches and then at 540 eV. HSE06, DD-PBE0 and HISS are single points at those structures, at 510 eV. DD-PBE0 has 1/ε∞ = 0.278 of exact exchange, by the film's calculated ε∞, and HISS is a double range-separated hybrid. An even number of electrons was relaxed without spin, and then tested for a lower magnetic state in r²SCAN, but in the hybrids only at saddles with a narrow gap. \"HSE06, relaxed\" is no single point, but has each structure converged again in HSE06. At each charge DFT relaxed starting structures about the site, and for a full shell that stayed there a learned potential proposed more. The lowest form at the site was taken, which needn't be the lowest in the cell. Where hops were searched, it then settled, step by step, into any lower minimum that it reaches with its electrons kept, either over less than 0.2 eV or, if that minimum is no hop away, by a way no higher than its lowest hop. Values are for the settled form unless they say otherwise. H was searched throughout one sphere, of radius 3.5 Å about an O, so its forms lie at different places. At +1 it's a hydroxyl. At −1 it was searched as H⁻ on metal, and separately as a hydroxyl beside two electrons that metals trap within 4.2 Å of the H, and a level takes the lower of those in each method unless it says otherwise. That second search mostly began by drawing two metals together as the O between them made way. It had no learned potential, hops or settling, so how fast its form arises is unknown, and charge 0 wasn't started from it. A formation energy has the Fermi level at the conduction edge, counts O from ½O₂ and H from ½H₂ at rest, and has Kumagai and Oba's correction for a charge's images. A level (q/q′) is the Fermi level at which those charges tie. Levels are counted from the same method's conduction edge in the perfect cell, with its atoms at rest, so a negative one is in the gap and a positive one in the band. A hop moves an O or H by over 1.5 Å to another site, or changes what an H is bonded to. It keeps any trapped electrons at every minimum and saddle on its way, and in r²SCAN has a barrier back of at least 0.15 eV. Its barrier is r²SCAN's highest saddle over the start, with no zero-point energy or correction for images. Where it has several, those within 0.1 eV of that one were tested too, and some lower ones, as where its prefactor is large. Its rate adds the waiting time over any of them that lengthens the wait by a quarter or more in some method. An untested one may still be the slowest. A rate is along that one way, and counts no time in any minimum but the start. A hop's end may fall further. A single hop may be undone, so these aren't the activation energies of diffusion. Rates are from harmonic transition-state theory with quantum modes and no thermal expansion, times Skodje and Truhlar's tunnelling factor for a parabolic barrier. A prefactor is one saddle's rate divided by exp(−barrier/kT), so it includes the zero-point energy, which the barrier leaves out. Every method's rate has r²SCAN's prefactor, in which any other mode within 15 cm⁻¹ of zero counts as 15. A site that has no such form, as one that traps nothing, has no value. A hop is a site's lowest of its sort in r²SCAN, even where the defect would sooner ionise. A site has no value where none of that sort was converged, and may have none where its search suggests a lower one, so those that have one needn't be typical. Nor has it one in a method in which the hop is shallow, with a filled level at its start or a counted saddle over the conduction edge or within 0.3 eV of it. Two sites of a cell that give the same values, as where they lead to one form, count once. Each quantity is over the sites that have it in all the methods shown, and a method that lacks over a fifth of its sites isn't shown. Sites are grouped by the metals about the vacant site, the hydroxyl's O or the hydride, and for a level about the O that was taken out.", "film's_making": "The film is modelled by 8 cubic, periodic and stoichiometric cells of 168 atoms, with no surface and no hydrogen of their own. A learned potential cooled each from a melt, at 10 K/ps from 1,900 to 700 K, at no pressure. r²SCAN relaxed the cells to zero pressure, though a cube keeps a shear stress of about 1 GPa, and aged them: it put a vacancy (neutral, and +2) or a proton at each O, or a hydride beside each metal atom, relaxed, undid that and relaxed again, and kept any form that was over 0.04 eV lower with no O–O or metal–metal bond. A wider search can still find lower ones. A sputtered or ALD film isn't made so, and its structure may differ.", "known_errors": {"levels": "At 34 sites r²SCAN's search was repeated with twice the effort and another seed. Of their 60 forms, 49 kept their energy within 0.05 eV. Seven came out lower, by up to 0.4 eV (about 30% of r²SCAN's gap), and four higher, by up to 0.75. Forms in five compositions were relaxed again in cells eight times as large, in r²SCAN at the lower cutoff and with no new search. Some bare vacancies then gave their electrons to the band, and fell by 0.4 to 1.5 eV (30% of r²SCAN's gap or more), so the small cell can hold forms that a film wouldn't. They were all three neutral ones whose filled level lay within 0.3 eV of the conduction edge, three of 13 from there to 0.7, and seven of nine at +1 within 0.6, but none of 13 deeper forms. With electrons kept at the defect, 39 levels moved by 0.05 eV (root mean square; 4% of that gap), and 81 formation energies by 0.06, but 20 others, in which more than five atoms move over 0.5 Å, by 0.18 (15%). At the same structures, 16 r²SCAN levels differed in VASP by 0.04 eV, and 40 formation energies by 0.07 (root mean squares; 3 and 5% of the gap). From each method's conduction edge, 29 levels lay on average 0.57 eV higher in r²SCAN than in the RPA with G₀W₀'s edge, and 0.40 higher in HSE06 (19 and 14% of G₀W₀'s gap). DD-PBE0's and HISS's differed from the RPA's by 2 and 5% of it (root mean squares), though their gaps are 17% wider. Those tests were made before the hydroxyl was searched at −1. With about twice the starts its energy stayed within 0.05 eV at 17 of 24 sites, fell at six, by up to 0.3 eV (about 25% of r²SCAN's gap), and rose at one, by 0.4. A site then also starts from the whole cell's other minima, which lowered about one in eight, by a median of 0.3 eV and up to 1.2. Others may be missed by as much. In cells eight times as large, 20 forms with two electrons trapped beside one H were relaxed again too. Five of the nine whose filled level lay over r²SCAN's conduction edge or within 0.3 eV of it gave them to the band, but none of 11 deeper ones. With their electrons kept, their levels moved by 0.05 eV (root mean square; 3% of r²SCAN's gap). With the hydroxyl, 13 r²SCAN levels differed in VASP by 0.02 eV (2% of the gap), and 11 lay on average 0.57 eV over the RPA's, HSE06's 0.36 over, DD-PBE0's 0.04 under and HISS's 0.06 over (19, 12, 1 and 2% of G₀W₀'s gap). The correction for images puts its whole charge at the H, which by a model of two point charges lowers its level by about 0.02 eV.", "hops": "At 34 sites r²SCAN's search was repeated with twice the effort and another seed. Of their 50 lowest barriers, 37 stayed within 0.05 eV. The rest moved by a median of 24%, and three several-fold, mostly as the defect began in another form. At the full cutoff and with opposite finite differences, 12 hops' r²SCAN prefactors moved by 0.08 of a decade (root mean square; 20%), but the harmonic approximation itself wasn't tested. Converged again in cells eight times as large, in r²SCAN at the lower cutoff, 61 barriers moved by 0.10 eV (root mean square; 12% of their mean), and most where the defect rearranges the film widely. Nine more had saddles whose filled level lay over r²SCAN's conduction edge or within 0.3 eV of it, and at least four of those ionised. Even with their electrons kept at the defect, the nine fell by 25% on average (17% in HSE06 at those structures), and two by over 75%. At the same structures, 31 r²SCAN barriers differed in VASP by 0.05 eV (root mean square; 6%). Against the RPA at the same structures, 36 barriers of defects with H were on average 12% lower in r²SCAN, and 7 to 8% in HSE06 and DD-PBE0, while HISS's scattered by 12%. For 24 of bare vacancies, the root mean square difference was 5% in HSE06 and DD-PBE0, 10% in r²SCAN and 14% in HISS. "}, "lab_check": {"levels": "We found no measured thermodynamic level or formation energy of this defect in an amorphous film, so those and their trends with composition are unchecked. r²SCAN and HSE06 make H a shallow donor in crystalline ZnO, In₂O₃ and β-Ga₂O₃, as H or muonium is observed to be, while DD-PBE0 and HISS put its (+1/−1) level 0.3 eV under β-Ga₂O₃'s conduction edge. In dense amorphous InGaZnO₄ each method makes the lowest H⁺ stabler than the lowest H⁻ up to the conduction edge, in all eight cells, and in HSE06 no neutral atom was stable at any of 58 sites, as measured carriers and muons imply. A hydroxyl beside two trapped electrons, which was searched after that check, is stabler than the cell's lowest H⁺ at the edge in one of them in DD-PBE0 and HISS, and in none in r²SCAN or HSE06. With no bar set, H⁻'s filled level there (at the 50 or so sites where it stood out from the valence band) was on average 27% shallower in HSE06 than a measured state that grows with H but may be OH's, and 3 to 6% deeper in HISS and DD-PBE0. Five of hydrogen's harmonic wavenumbers in crystalline ZnO and In₂O₃ were 5.3% from measured ones in r²SCAN (root mean square, with the stretches' anharmonicity taken out), which just misses our bar of 5%. HSE06's gap of amorphous InGaZnO₄ is 21% under measured ones, and DD-PBE0's and HISS's are 8 to 9% over.", "hops": "We found no measurement of single hops in a film, or of H⁻'s, so only H⁺'s long-range diffusion was tested. For H⁺ in crystalline In₂O₃, HSE06's diffusivity at 450 °C was 6 times the measured one, within our bar of 30 times, but its activation energy was 44% (0.21 eV) too high, which misses our bar of 25%. In amorphous InGaZnO₄, HSE06's diffusivity (a geometric mean of eight cells) was off from four measured ones by a factor of 12 (from the logarithms' root mean square), within the bar of 30, being about 12 times too low at 100 °C and 19 times too high at 400. Its activation energy was 54% (0.44 eV) over the slope through those four, which misses the bar of 25%, and the other methods' were 46 to 68% over. The search was widened after the first comparison, in which HSE06 had a factor of 14 and 61%. The four are from one study, by way of a later paper's figure, of films rich in H whose ratio we took to be 1:1:1, and don't lie on one line: deuterium's slope up to 200 °C is 0.89 eV, and H's from 300 °C is 1.29. In crystalline ZnO, where we set no bar as measured slopes disagree, HSE06's diffusivity at 300 °C was about 85 times two measured ones, which traps may lower. Models of films' anneals and transistors' drift that were built on like calculations have missed their tests against measurements."}, "density_g/cm³": 5.88, "sites": "32 in 8 cells, each chosen at random, apart from its cell's others", "of_which_are_in_a_lower_form_of_their_cell,_to_which_the_defect_led,_and_needn't_be_typical": 2, "mean_gap_eV": {"r²SCAN": 1.39, "HSE06": 2.5, "DD-PBE0": 3.48, "HISS": 3.43, "HSE06, relaxed": 2.56}, "sites_that_trap_no_further_electrons_in_r²SCAN,_which_alone_searched_them": 0, "other_sites_by_their_stable_charge_at_the_conduction_edge,_before_any_hop": {"r²SCAN": {"+1": 32}, "HSE06": {"+1": 32}, "DD-PBE0": {"+1": 27, "−1": 5}, "HISS": {"+1": 28, "−1": 4}, "HSE06, relaxed": {"+1": 29, "−1": 1}}, "sites_whose_lowest_way_out_found_in_r²SCAN_is_to_ionise,_by_charge": {"−1": 3}, "the level (+1/−1) from the conduction edge, in eV": {"sites": 30, "mean": {"r²SCAN": 0.83, "HSE06": 0.64, "DD-PBE0": 0.25, "HISS": 0.36, "HSE06, relaxed": 0.6}, "standard_deviation": {"r²SCAN": 0.24, "HSE06": 0.23, "DD-PBE0": 0.24, "HISS": 0.23, "HSE06, relaxed": 0.23}, "least": {"r²SCAN": 0.15, "HSE06": 0.01, "DD-PBE0": -0.37, "HISS": -0.17, "HSE06, relaxed": -0.03}, "most": {"r²SCAN": 1.39, "HSE06": 1.2, "DD-PBE0": 0.8, "HISS": 0.86, "HSE06, relaxed": 1.15}, "note": "At 8 of those 30 sites it rests on a form that is shallow in r²SCAN, with a filled level over the conduction edge or within 0.3 eV of it, and half or more of such forms ionised in a larger cell."}, "the level (+1/−1) from the conduction edge once each charge has made the most downhill of its lowest few hops, if any, in eV": {"sites": 30, "mean": {"r²SCAN": 0.84, "HSE06": 0.65, "DD-PBE0": 0.25, "HISS": 0.36, "HSE06, relaxed": 0.6}, "standard_deviation": {"r²SCAN": 0.24, "HSE06": 0.24, "DD-PBE0": 0.24, "HISS": 0.23, "HSE06, relaxed": 0.24}, "least": {"r²SCAN": 0.15, "HSE06": 0.01, "DD-PBE0": -0.37, "HISS": -0.17, "HSE06, relaxed": -0.03}, "most": {"r²SCAN": 1.32, "HSE06": 1.2, "DD-PBE0": 0.8, "HISS": 0.86, "HSE06, relaxed": 1.15}, "note": "At 8 of those 30 sites it rests on a form that is shallow in r²SCAN, with a filled level over the conduction edge or within 0.3 eV of it, and half or more of such forms ionised in a larger cell."}, "the formation energy at charge +1, in eV": {"sites": 32, "mean": {"r²SCAN": -0.92, "HSE06": -0.73, "DD-PBE0": -0.33, "HISS": -0.39, "HSE06, relaxed": -0.69}, "standard_deviation": {"r²SCAN": 0.24, "HSE06": 0.25, "DD-PBE0": 0.25, "HISS": 0.28, "HSE06, relaxed": 0.25}, "least": {"r²SCAN": -1.42, "HSE06": -1.31, "DD-PBE0": -0.92, "HISS": -1.03, "HSE06, relaxed": -1.26}, "most": {"r²SCAN": -0.45, "HSE06": -0.23, "DD-PBE0": 0.18, "HISS": 0.15, "HSE06, relaxed": -0.18}, "HSE06's_mean_by_the_metals": {"Ga2": "-0.66 at 3 sites", "GaZn": "-0.85 at 3 sites", "In2Ga": "-0.40 at 3 sites", "In2Zn": "-0.87 at 5 sites", "In3": "-0.76 at 3 sites", "InGa": "-0.59 at 4 sites", "InGaZn": "-0.66 at 4 sites", "InZn": "-0.84 at 3 sites"}}, "the formation energy at charge −1, in eV": {"sites": 30, "mean": {"r²SCAN": 0.73, "HSE06": 0.55, "DD-PBE0": 0.16, "HISS": 0.32, "HSE06, relaxed": 0.5}, "standard_deviation": {"r²SCAN": 0.45, "HSE06": 0.43, "DD-PBE0": 0.43, "HISS": 0.41, "HSE06, relaxed": 0.42}, "least": {"r²SCAN": -0.18, "HSE06": -0.31, "DD-PBE0": -0.67, "HISS": -0.55, "HSE06, relaxed": -0.34}, "most": {"r²SCAN": 1.95, "HSE06": 1.69, "DD-PBE0": 1.28, "HISS": 1.3, "HSE06, relaxed": 1.64}, "note": "At 8 of those 30 sites it rests on a form that is shallow in r²SCAN, with a filled level over the conduction edge or within 0.3 eV of it, and half or more of such forms ionised in a larger cell."}, "the highest filled Kohn–Sham level with over 8% on H, where that is near or over the valence edge, at charge −1, from the conduction edge, in eV": {"sites": 25, "mean": {"HSE06": -2.0, "DD-PBE0": -2.93, "HISS": -2.8, "HSE06, relaxed": -2.05}, "standard_deviation": {"HSE06": 0.3, "DD-PBE0": 0.31, "HISS": 0.34, "HSE06, relaxed": 0.29}, "least": {"HSE06": -2.5, "DD-PBE0": -3.45, "HISS": -3.38, "HSE06, relaxed": -2.55}, "most": {"HSE06": -1.45, "DD-PBE0": -2.37, "HISS": -2.21, "HSE06, relaxed": -1.55}, "HSE06's_mean_by_the_metals": {"In": "-2.14 at 3 sites", "In2": "-2.09 at 8 sites", "InGa": "-1.78 at 3 sites", "InZn": "-2.04 at 5 sites"}, "note": "It leaves out any site whose level is buried in the valence band in one of these methods, and so may be too shallow."}, "the trapped electrons' Kohn–Sham level, where it's the highest filled one, at charge −1, from the conduction edge, in eV": {"sites": 30, "mean": {"r²SCAN": -0.42, "HSE06": -1.01, "DD-PBE0": -1.86, "HISS": -1.52, "HSE06, relaxed": -1.12}, "standard_deviation": {"r²SCAN": 0.26, "HSE06": 0.33, "DD-PBE0": 0.35, "HISS": 0.39, "HSE06, relaxed": 0.29}, "least": {"r²SCAN": -0.81, "HSE06": -1.53, "DD-PBE0": -2.42, "HISS": -2.17, "HSE06, relaxed": -1.62}, "most": {"r²SCAN": 0.25, "HSE06": -0.17, "DD-PBE0": -0.94, "HISS": -0.47, "HSE06, relaxed": -0.46}, "note": "It leaves out any site whose level is buried in the valence band in one of these methods, and so may be too shallow. At 8 of those 30 sites it rests on a form that is shallow in r²SCAN, with a filled level over the conduction edge or within 0.3 eV of it, and half or more of such forms ionised in a larger cell."}, "the level (+1/−1) from the conduction edge with H⁻ alone at −1, in eV": {"sites": 31, "mean": {"r²SCAN": 1.12, "HSE06": 0.96, "DD-PBE0": 0.55, "HISS": 0.61, "HSE06, relaxed": 0.92}, "standard_deviation": {"r²SCAN": 0.24, "HSE06": 0.24, "DD-PBE0": 0.24, "HISS": 0.26, "HSE06, relaxed": 0.24}, "least": {"r²SCAN": 0.65, "HSE06": 0.52, "DD-PBE0": 0.11, "HISS": 0.15, "HSE06, relaxed": 0.46}, "most": {"r²SCAN": 1.67, "HSE06": 1.54, "DD-PBE0": 1.14, "HISS": 1.26, "HSE06, relaxed": 1.5}}, "the formation energy at charge −1 with H⁻ alone, in eV": {"sites": 31, "mean": {"r²SCAN": 1.31, "HSE06": 1.18, "DD-PBE0": 0.76, "HISS": 0.83, "HSE06, relaxed": 1.14}, "standard_deviation": {"r²SCAN": 0.4, "HSE06": 0.4, "DD-PBE0": 0.41, "HISS": 0.44, "HSE06, relaxed": 0.4}, "least": {"r²SCAN": 0.51, "HSE06": 0.42, "DD-PBE0": -0.03, "HISS": -0.05, "HSE06, relaxed": 0.38}, "most": {"r²SCAN": 2.09, "HSE06": 1.99, "DD-PBE0": 1.58, "HISS": 1.7, "HSE06, relaxed": 1.95}, "HSE06's_mean_by_the_metals": {"Ga": "0.76 at 4 sites", "GaZn": "1.37 at 3 sites", "In": "1.09 at 3 sites", "In2": "1.13 at 8 sites", "InGa": "1.48 at 4 sites", "InZn": "1.17 at 5 sites"}}, "the energy at charge −1 of the hydroxyl beside trapped electrons, over H⁻'s, in eV": {"sites": 29, "mean": {"r²SCAN": -0.58, "HSE06": -0.64, "DD-PBE0": -0.61, "HISS": -0.5, "HSE06, relaxed": -0.64}, "standard_deviation": {"r²SCAN": 0.37, "HSE06": 0.36, "DD-PBE0": 0.37, "HISS": 0.4, "HSE06, relaxed": 0.36}, "least": {"r²SCAN": -1.6, "HSE06": -1.67, "DD-PBE0": -1.65, "HISS": -1.61, "HSE06, relaxed": -1.68}, "most": {"r²SCAN": -0.02, "HSE06": -0.09, "DD-PBE0": -0.04, "HISS": 0.2, "HSE06, relaxed": -0.09}, "note": "At 8 of those 29 sites it rests on a form that is shallow in r²SCAN, with a filled level over the conduction edge or within 0.3 eV of it, and half or more of such forms ionised in a larger cell."}, "the barrier of the lowest hop found at charge +1 (the proton moves to another O), in eV": {"sites": 30, "mean": {"r²SCAN": 0.66, "HSE06": 0.67, "DD-PBE0": 0.68, "HISS": 0.73, "HSE06, relaxed": 0.66}, "standard_deviation": {"r²SCAN": 0.22, "HSE06": 0.21, "DD-PBE0": 0.21, "HISS": 0.23, "HSE06, relaxed": 0.21}, "least": {"r²SCAN": 0.19, "HSE06": 0.21, "DD-PBE0": 0.23, "HISS": 0.26, "HSE06, relaxed": 0.21}, "most": {"r²SCAN": 1.09, "HSE06": 1.09, "DD-PBE0": 1.11, "HISS": 1.25, "HSE06, relaxed": 1.09}, "HSE06's_mean_by_the_metals": {"Ga2": "0.70 at 3 sites", "GaZn": "0.76 at 3 sites", "In2Ga": "0.39 at 3 sites", "In2Zn": "0.83 at 4 sites", "In3": "0.81 at 3 sites", "InGa": "0.70 at 4 sites", "InGaZn": "0.61 at 4 sites", "InZn": "0.56 at 3 sites"}}, "log10 of the rate per second of the lowest hop found at charge +1 (the proton moves to another O), at 100 °C": {"sites": 30, "mean": {"r²SCAN": 5.2, "HSE06": 5.1, "DD-PBE0": 5.0, "HISS": 4.3, "HSE06, relaxed": 5.2}, "standard_deviation": {"r²SCAN": 3.4, "HSE06": 3.1, "DD-PBE0": 3.0, "HISS": 3.2, "HSE06, relaxed": 3.1}}, "log10 of the rate per second of the lowest hop found at charge +1 (the proton moves to another O), at 250 °C": {"sites": 30, "mean": {"r²SCAN": 7.4, "HSE06": 7.4, "DD-PBE0": 7.2, "HISS": 6.8, "HSE06, relaxed": 7.4}, "standard_deviation": {"r²SCAN": 2.4, "HSE06": 2.2, "DD-PBE0": 2.2, "HISS": 2.2, "HSE06, relaxed": 2.2}, "note": "At 1 of the 32 sites the hop is too fast for the theory in some method, and the mean takes its formula's rate all the same, up to kT/h."}, "log10 of the rate per second of the lowest hop found at charge +1 (the proton moves to another O), at 400 °C": {"sites": 30, "mean": {"r²SCAN": 8.7, "HSE06": 8.6, "DD-PBE0": 8.5, "HISS": 8.2, "HSE06, relaxed": 8.6}, "standard_deviation": {"r²SCAN": 1.9, "HSE06": 1.7, "DD-PBE0": 1.7, "HISS": 1.7, "HSE06, relaxed": 1.7}, "note": "At 1 of the 32 sites the hop is too fast for the theory in some method, and the mean takes its formula's rate all the same, up to kT/h."}, "the barrier of the lowest hop found at charge −1 (H moves among the metals), in eV": {"sites": 27, "mean": {"r²SCAN": 0.62, "HSE06": 0.62, "DD-PBE0": 0.63, "HISS": 0.68, "HSE06, relaxed": 0.62}, "standard_deviation": {"r²SCAN": 0.26, "HSE06": 0.27, "DD-PBE0": 0.27, "HISS": 0.31, "HSE06, relaxed": 0.27}, "least": {"r²SCAN": 0.28, "HSE06": 0.24, "DD-PBE0": 0.24, "HISS": 0.17, "HSE06, relaxed": 0.24}, "most": {"r²SCAN": 1.37, "HSE06": 1.37, "DD-PBE0": 1.38, "HISS": 1.35, "HSE06, relaxed": 1.38}, "HSE06's_mean_by_the_metals": {"Ga": "0.74 at 3 sites", "GaZn": "0.62 at 3 sites", "In": "0.69 at 3 sites", "In2": "0.63 at 7 sites", "InGa": "0.52 at 4 sites", "InZn": "0.49 at 3 sites"}, "note": "In r²SCAN the defect would probably ionise first at 2 of them."}, "the barrier of the lowest hop found at charge −1 (from H on metal to a hydroxyl), in eV": {"sites": 11, "mean": {"HSE06": 1.21, "DD-PBE0": 1.26, "HISS": 1.44, "HSE06, relaxed": 1.21}, "standard_deviation": {"HSE06": 0.24, "DD-PBE0": 0.24, "HISS": 0.24, "HSE06, relaxed": 0.24}, "least": {"HSE06": 0.9, "DD-PBE0": 0.97, "HISS": 1.21, "HSE06, relaxed": 0.9}, "most": {"HSE06": 1.6, "DD-PBE0": 1.65, "HISS": 1.86, "HSE06, relaxed": 1.59}, "note": "In r²SCAN the defect would probably ionise first at 1 of them, and the hop is shallow at 7 of them, where a larger cell would probably lower its barrier."}, "log10 of the rate per second of the lowest hop found at charge −1 (from H on metal to a hydroxyl), at 100 °C": {"sites": 11, "mean": {"HSE06": -1.7, "DD-PBE0": -2.3, "HISS": -4.7, "HSE06, relaxed": -1.7}, "standard_deviation": {"HSE06": 3.3, "DD-PBE0": 3.2, "HISS": 3.2, "HSE06, relaxed": 3.3}}, "log10 of the rate per second of the lowest hop found at charge −1 (from H on metal to a hydroxyl), at 250 °C": {"sites": 11, "mean": {"HSE06": 2.6, "DD-PBE0": 2.1, "HISS": 0.4, "HSE06, relaxed": 2.6}, "standard_deviation": {"HSE06": 2.3, "DD-PBE0": 2.3, "HISS": 2.4, "HSE06, relaxed": 2.3}}, "log10 of the rate per second of the lowest hop found at charge −1 (from H on metal to a hydroxyl), at 400 °C": {"sites": 11, "mean": {"HSE06": 5.0, "DD-PBE0": 4.7, "HISS": 3.3, "HSE06, relaxed": 5.0}, "standard_deviation": {"HSE06": 1.8, "DD-PBE0": 1.8, "HISS": 1.8, "HSE06, relaxed": 1.8}}, "log10 of the rate per second of the lowest hop found at charge −1 (H moves among the metals), at 100 °C": {"sites": 26, "mean": {"r²SCAN": 4.9, "HSE06": 4.8, "DD-PBE0": 4.6, "HISS": 4.0, "HSE06, relaxed": 4.7}, "standard_deviation": {"r²SCAN": 3.2, "HSE06": 3.3, "DD-PBE0": 3.3, "HISS": 3.8, "HSE06, relaxed": 3.3}}, "log10 of the rate per second of the lowest hop found at charge −1 (H moves among the metals), at 250 °C": {"sites": 26, "mean": {"r²SCAN": 7.2, "HSE06": 7.1, "DD-PBE0": 7.0, "HISS": 6.5, "HSE06, relaxed": 7.1}, "standard_deviation": {"r²SCAN": 2.2, "HSE06": 2.3, "DD-PBE0": 2.3, "HISS": 2.6, "HSE06, relaxed": 2.3}}, "log10 of the rate per second of the lowest hop found at charge −1 (H moves among the metals), at 400 °C": {"sites": 26, "mean": {"r²SCAN": 8.5, "HSE06": 8.4, "DD-PBE0": 8.3, "HISS": 8.0, "HSE06, relaxed": 8.4}, "standard_deviation": {"r²SCAN": 1.7, "HSE06": 1.7, "DD-PBE0": 1.7, "HISS": 2.0, "HSE06, relaxed": 1.7}}}